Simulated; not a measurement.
{"formula": "RaCeCl4", "space_group": "C2/c", "property": "orbital make-up of the electronic states", "method": {"name": "r²SCAN+U (U = 1 eV on Ce), with Löwdin's projections of the states", "program": "dft", "known_error": "We haven't tested it with a U on an f shell, and without a U another choice of orbitals often changes a share by 10 to 60% of itself, and typically moves a centre by 0.1 eV, or by 0.3 for an early metal's d and 0.7 for a metal's p."}, "notes": ["The DFT code projects the states on free atoms' orbitals, made orthogonal by Löwdin's method, and our own script averages over energy, so counts and shares are approximate.", "A shell's centre is the mean energy of the middle 80% of its filled states, over all its element's atoms, and its marks are the means around their 10% and 90% points. Its count includes its share of the bonds, so a formally empty shell has one too.", "Energies are from the valence-band top, and states are counted down to −12 eV, or −17 for Ce 5d and Cl 3p. A shell may have gaps between its marks, so its centre is a mean and needn't be a level. Weight in a distant band can pull a mark far out, and the centre too.", "The U lowers the filled states of the shell that it acts on and raises the empty ones, so these figures depend on its size.", "The shares of the highest filled and the lowest empty state are means over any states that are degenerate with them. Those within 0.3 eV can differ, since a flatter band nearby can outweigh that state.", "The rest of the states lies in shells that aren't named, such as most elements' outer s, or in no orbital, as between the atoms. Most metals' empty p shells aren't projected on, so their neighbours' counts and shares take in part of that weight.", "The empty d shell of Ra is projected on for the shares, and not for the counts.", "The d shells of Ra and Ce are wide enough to take in part of the neighbours' states, so their weight in the filled states can be too high.", "These states are calculated without spin–orbit coupling, which would split Ce 4f.", "The remaining notes are on the crystal's structure and ground state.", "Nearly all the compounds of Ra from which the hull is built are copies of like elements' compounds, so a missing competing phase is likelier than usual.", "In our tests on UO₂, CeO₂ and CeF₃, the gap in r²SCAN+U was about 1 to 3 eV too narrow (against the measured gaps in Chen and Kaltsoyannis, J. Phys. Chem. C 126, 11426, 2022; Lukens et al., Chemical Science, 2023; and Itoh et al., Journal of Luminescence, 2009).", "r²SCAN+U can choose the wrong magnetic order, or give one to a crystal that really has none."], "caution": "The crystal's structure or ground state is in some doubt; see the notes after the results.", "values": {"filled_shells": {"Ce 5d": {"electrons_per_atom": 1.5, "centre_eV": -4.17, "lower_mark_eV": -7.0, "upper_mark_eV": -0.5}, "Ce 4f": {"electrons_per_atom": 1.4, "centre_eV": -0.98, "lower_mark_eV": -2.2, "upper_mark_eV": -0.1}, "Cl 3p": {"electrons_per_atom": 5.6, "centre_eV": -6.08, "lower_mark_eV": -6.9, "upper_mark_eV": -5.4}}, "shares_within_0.3_eV_of_the_valence_band_top_percent": {"Ce 4f": 62, "Ce 5d": 33, "Cl 3p": 2, "Ra 6d": 1, "the rest": 2}, "shares_within_0.3_eV_of_the_conduction_band_bottom_percent": {"Ce 4f": 89, "Ce 5d": 8, "Cl 3p": 1, "the rest": 1}, "shares_of_the_highest_filled_state_percent": {"Ce 4f": 88, "Ce 5d": 10, "the rest": 1}, "shares_of_the_lowest_empty_state_percent": {"Ce 4f": 83, "Ce 5d": 14, "Cl 3p": 1, "Ra 6d": 1, "the rest": 2}}, "structure": {"cell": {"a": 9.498, "b": 13.689, "c": 6.869, "beta": 122.25}, "sites": [["Ra", "4e", 0, 0.1382, 0.25], ["Ce", "4e", 0, 0.5041, 0.25], ["Cl", "8f", 0.1103, 0.3314, 0.5716], ["Cl", "8f", 0.2094, 0.0587, 0.7785]], "relaxed_in": "r²SCAN+U (U = 1 eV on Ce)", "starting_structure": "a guess, made by putting other elements into another crystal's structure, with its cell estimated from like compounds, by learned potentials and a fit to DFT's volumes"}, "ground_state": {"method": "r²SCAN+U", "program": "dft", "energy_above_hull_meV_per_atom": 0, "magnetic_order": "antiferromagnetic", "kind_of_order_is_decided_in_this_method": false}, "notes_on_the_results": {"notes": ["The remaining notes are on the crystal's structure and ground state.", "The lowest calculated mixture of competing phases rests on the fitted energy of Ce, with which that metal's compounds are usually off by 0.1 eV for each of its atoms, and seldom by over 0.3. Alloys and other metal-rich compounds of Ce are left out in r²SCAN+U, and one of them might lower the mixture.", "The magnetic order is undecided, since the lowest states are too close to rank with confidence.", "The electrons with a U may settle in several states, and this is the lowest that a search found in this cell."]}, "run_times": {"this_property": ["r²SCAN+U single point with density of states, 2 runs (24 atoms, 75 k-points, 320-point k-mesh for the density of states, spin-polarised): 8.2 to 9.6 min each on 16 vCPUs (Intel Xeon).", "Of these, the runs added for the analysis of the shells (methods run: r²SCAN+U) used 2.6 vCPU-hours.", "Of these, the runs added for the analysis of the band edges (methods run: r²SCAN+U) used 2.2 vCPU-hours.", "A calculation may also rest on runs that weren't added for it."]}}